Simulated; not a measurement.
{"formula": "MgNiPt2", "space_group": "I4/mmm", "property": "orbital make-up of the electronic states", "method": {"name": "r²SCAN, with Löwdin's projections of the states", "program": "our DFT code", "known_error": "In our tests on 61 crystals, our DFT code and VASP agreed within 0.05 eV on a centre and 1 point on a share nine times in ten, but another choice of orbitals often changes a share by 10 to 60% of itself, and typically moves a centre by 0.1 eV, or by 0.3 for an early metal's d and 0.7 for a metal's p."}, "notes": ["Our DFT code projects the states on free atoms' orbitals, made orthogonal by Löwdin's method, and our own script averages over energy, so counts and shares are approximate.", "A shell's centre is the mean energy of the middle 80% of its filled states, over all its element's atoms, and its marks are the means around their 10% and 90% points. Its count includes its share of the bonds, so a formally empty shell has one too.", "Energies are from the Fermi level, and states are counted down to −12 eV. A shell may have gaps between its marks, so its centre is a mean and needn't be a level. Weight in a distant band can pull a mark far out, and the centre too.", "Densities of states are of both spins, and are converged to about 5%, except beside narrow peaks and in dips. Those at the Fermi level are averaged over about 0.1 eV, so beside a steep edge they take in its tail.", "The rest of the states lies in shells that aren't named, such as most elements' outer s, or in no orbital, as between the atoms. Most metals' empty p shells aren't projected on, so their neighbours' counts and shares take in part of that weight.", "These states are calculated without spin–orbit coupling, which would split Pt 5d.", "The remaining notes are on the crystal's structure and ground state.", "r²SCAN can give a metal moments that are too large, or that the real one lacks, and can choose the wrong order."], "values": {"filled_shells": {"Ni 3d": {"electrons_per_atom": 8.7, "centre_eV": -2.2, "lower_mark_eV": -4.4, "upper_mark_eV": -0.8}, "Pt 5d": {"electrons_per_atom": 9.2, "centre_eV": -3.42, "lower_mark_eV": -5.4, "upper_mark_eV": -1.3}}, "states_at_the_fermi_level_per_eV_per_atom": 0.63, "mean_states_per_eV_per_atom_in_ranges_from_the_fermi_level": {"−1.5 to 0 eV": 0.99, "−0.3 to 0 eV": 0.48, "0 to 0.3 eV": 0.96, "0 to 1.5 eV": 0.42}, "shares_at_the_fermi_level_percent": {"Ni 3d": 48, "Pt 5d": 31, "the rest": 21}, "states_at_the_fermi_level_per_eV_per_atom_of_its_element": {"Ni 3d": 1.2, "Pt 5d": 0.39}}, "structure": {"cell": {"a": 3.951, "c": 7.299}, "sites": [["Mg", "2a", 0, 0, 0], ["Ni", "2b", 0, 0, 0.5], ["Pt", "4d", 0, 0.5, 0.25]], "relaxed_in": "r²SCAN", "starting_structure": "a calculated one from the Alexandria database"}, "ground_state": {"method": "r²SCAN", "program": "our DFT code", "energy_above_hull_meV_per_atom": 46, "magnetic_order": "ferromagnetic"}, "notes_on_the_results": {"notes": ["Within 1.5 eV of the Fermi level the density of states, per eV and atom and averaged over about 0.1 eV, is highest (1.76) at −1.45 eV. Within 1.5 eV of the Fermi level it is lowest (0.20) at +1.40 eV."]}, "run_times": {"this_property": ["Our DFT code, r²SCAN single point with density of states (4 atoms, 10×10×10 k-mesh, 19×19×19 k-mesh for the density of states, spin-polarised): 26 s on 16 vCPUs (Intel Xeon)."]}}